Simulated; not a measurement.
{"formula": "Y4GaN3", "space_group": "P6_3/mmc", "property": "relaxed structure and formation energy", "method": {"name": "r²SCAN", "program": "dft", "known_error": "On compounds other than oxides and halides in our tests, it missed measured formation enthalpies by 0.06 eV per atom and volumes by 1.6% on average. Its competing phases and elements may have used one too. Put on one zero, their energies agreed within 0.13 meV per atom in nine of ten, but about one magnetic run in fifty ended in another state."}, "notes": ["A learned potential took the relaxation's first steps, and DFT finished it. No distortion of lower symmetry was looked for, except any that an order of spins or orbitals brings, so the crystal may be unstable against one.", "The hull is built from a list of measured and predicted phases of these elements, in the same method. Most of those were relaxed by a learned potential and then loosely by DFT, which in a few left the potential's cell as it was.", "In our tests the cohesive energies of 22 transition metals missed by 0.4 eV per atom on average, and a compound carries its elements' errors in proportion.", "The states at the Fermi level are averaged over about 0.1 eV.", "A label such as Y1 counts that element's sites, in the structure's order.", "The formation energy is relative to hcp Y (ferromagnetic in r²SCAN, unlike the real metal; the moments lower it by about 40 meV per atom), α-Ga and N₂ molecules.", "Our list of phases has no other structure of this formula, so none was compared."], "values": {"formation_energy_eV_per_atom": -1.578, "energy_above_hull_meV_per_atom": 83, "cohesive_energy_eV_per_atom": 5.79, "band_gap_eV": 0.0, "states_at_fermi_level_per_eV_per_atom": 0.22, "unenhanced_sommerfeld_coefficient_mJ_per_K2_per_mol_of_atoms": 0.53, "density_g_per_cm3": 5.64, "volume_Å3_per_atom": 17.19, "magnetic_order": "none", "dimensions_of_bonding": 3, "is_polar": false, "nearest_neighbours_Å": {"Y–N": 2.38, "Y–Ga": 3.13}, "neighbours": {"Y1": "3 N at 2.38 Å, 3 Ga at 3.13 Å and 9 Y (3 at 3.42 and 6 at 3.48 Å)", "Y2": "6 N (3 at 2.44 and 3 at 2.51 Å) and 12 Y (3 at 3.41, 3 at 3.42 and 6 at 3.48 Å) [YN₆ octahedron]", "Ga": "6 Y at 3.13 Å", "N1": "6 Y at 2.44 Å", "N2": "6 Y (3 at 2.38 and 3 at 2.51 Å)"}, "shortest_distances_of_other_pairs_Å": {"Ga–Ga": 3.48}, "lowest_mixture_of_other_formulas": [{"formula": "YN", "space_group": "Fm-3m", "share_of_atoms": 0.75, "formation_energy_eV_per_atom": -1.959, "structure_is_from": "the Materials Project"}, {"formula": "YGa", "space_group": "Cmcm", "share_of_atoms": 0.25, "formation_energy_eV_per_atom": -0.764, "structure_is_from": "the Materials Project"}], "energy_above_that_mixture_meV_per_atom": 83}, "structure": {"cell": {"a": 3.484, "c": 26.175}, "sites": [["Y", "4e", 0, 0, 0.1586], ["Y", "4f", "1/3", "2/3", 0.0527], ["Ga", "2c", "1/3", "2/3", 0.25], ["N", "2a", 0, 0, 0], ["N", "4f", "1/3", "2/3", 0.6098]], "relaxed_in": "r²SCAN", "before_relaxation": {"source": "a calculated one from the Open Quantum Materials Database", "space_group": "P6_3/mmc", "cell": {"a": 3.478, "c": 26.251}, "sites": [["Y", "4e", 0, 0, 0.1584], ["Y", "4f", "1/3", "2/3", 0.0526], ["Ga", "2c", "1/3", "2/3", 0.25], ["N", "2a", 0, 0, 0], ["N", "4f", "1/3", "2/3", 0.61]]}}, "notes_on_the_results": {"notes": ["No lower state came from starting with parallel spins."]}, "run_times": {"relaxation_and_ground_state": ["The learned potential PET-MAD, first guess at the structure, which DFT may not use (16 atoms): 10 s on 4 vCPUs (Intel Xeon).", "r²SCAN single point, 5 runs (16 atoms): from 10 s (49 k-points, spin-polarised) to 29 s (392 k-points) on 4 vCPUs, summing to 87 s.", "r²SCAN relaxation (16 atoms, 242 k-points, 4 steps): 8 s on 16 vCPUs (AMD EPYC).", "r²SCAN single point with band energies (16 atoms, 242 k-points, bands at 104 k-points): 20 s on 4 vCPUs (AMD EPYC 9R45).", "Together these used 9.9 vCPU-minutes."]}}